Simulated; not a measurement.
{"formula": "C9H5ClN2OS", "space_group": "P-1", "property": "effective masses", "method": {"name": "r²SCAN+rVV10 without spin–orbit coupling or phonons, as the bare bands' conductivity masses, averaged over each edge's carriers at 300 K", "program": "The DFT code and BoltzTraP2 26.3.1"}, "notes": ["A carrier's mass is the harmonic mean over directions.", "The distance to the next band is the least at one k-point, among the states within 0.1 eV of the edge.", "Values are capped at 50 mₑ. A heavier mass is only rough, and the interpolation's noise can make it far too light.", "Coordinates of k are in the reciprocal axes of the conventional cell.", "The remaining notes are on the crystal's structure and ground state.", "In a crystal of molecules, the gap in r²SCAN+rVV10 was typically 35 to 45% narrower than by G₀W₀ in our tests."], "caution": "Some of these results are doubtful; see the notes after them.", "values": {"electron_mass_mₑ": 5.3, "electron_masses_by_direction_mₑ": {"at 12° from [1−11]": 4.0, "at 24° from the normal to the bc plane": 4.4, "at 8° from [011]": 11}, "electron_density_of_states_mass_mₑ": 6.5, "effective_density_of_conduction_states_at_300_K_per_cm3": 4.1e+20, "conduction_bottom_at": "near k = (0.03, 0.21, 0.06)", "distance_to_the_next_conduction_band_eV": 0.03, "hole_mass_mₑ": 4.7, "hole_masses_by_direction_mₑ": {"along a": 1.6, "at 21° from the normal to the ac plane": "over 50", "at 9° from [01−1]": "over 50"}, "hole_density_of_states_mass_mₑ": 7.4, "effective_density_of_valence_states_at_300_K_per_cm3": 5.1e+20, "valence_top_at": "zone-boundary point k = (0.5, 0, −0.5)", "distance_to_the_next_valence_band_eV": 0.09}, "structure": {"cell": {"a": 4.429, "b": 9.115, "c": 11.934, "alpha": 110.66, "beta": 95.78, "gamma": 94.18}, "sites": [["C", "2i", 0.043, 0.2591, 0.4704], ["C", "2i", 0.0833, 0.2732, 0.8655], ["C", "2i", 0.0977, 0.3335, 0.389], ["C", "2i", 0.079, 0.7153, 0.7239], ["C", "2i", 0.117, 0.6095, 0.1379], ["C", "2i", 0.1846, 0.8656, 0.5542], ["C", "2i", 0.3021, 0.8396, 0.7481], ["C", "2i", 0.332, 0.9714, 0.1727], ["C", "2i", 0.3578, 0.9152, 0.6675], ["H", "2i", 0.0403, 0.6577, 0.7872], ["H", "2i", 0.1147, 0.1993, 0.7741], ["H", "2i", 0.2248, 0.9192, 0.4884], ["H", "2i", 0.2788, 0.4302, 0.4139], ["H", "2i", 0.3036, 0.3328, 0.9168], ["O", "2i", 0.4938, 0.087, 0.1482], ["N", "2i", 0.2777, 0.5146, 0.1361], ["N", "2i", 0.4045, 0.9633, 0.2781], ["S", "2i", 0.0609, 0.8493, 0.0556], ["Cl", "2i", 0.2754, 0.3257, 0.6091]], "relaxed_in": "r²SCAN+rVV10", "starting_structure": "a measured one from the Crystallography Open Database"}, "ground_state": {"method": "r²SCAN+rVV10", "program": "dft", "energy_above_hull_meV_per_atom": 361, "magnetic_order": "none"}, "notes_on_the_results": {"notes": ["Holes, whose edge lies at the zone-boundary point k = (0.5, 0, −0.5): 1.58 mₑ along a, 340 at 21° from the normal to the ac plane and 4600 at 9° from [01−1], with a harmonic mean of 4.70. Their density-of-states mass, with all bands and valleys, is 7.45 mₑ. At the edge's own wavevector, the next band lies 0.12 eV lower. Among the states within 0.1 eV of the edge, that vertical distance falls to about 0.09 eV.", "HSE06 puts the conduction bottom at zone-boundary point k = (0.5, 0, −0.5), so the electrons' masses may differ from these.", "The remaining notes are on the crystal's structure and ground state.", "Its volume ends 7% smaller than in the measured structure from which it began. The calculation leaves out thermal and zero-point expansion."], "on_the_method": {"known_error": "We have no test on crystals of molecules or on bands as narrow as its electrons' and holes', whose masses depend strongly on the functional, and whose real carriers often hop as small polarons."}}, "run_times": {"this_property": ["r²SCAN+rVV10 single point with band energies, 6 runs (38 atoms, 30 k-points): from 6 s (bands at 1 k-point) to 42 s (bands at 320 k-points) on 16 vCPUs, summing to 2.3 min.", "BoltzTraP2, band interpolation and Boltzmann transport (38 atoms, 6 bands, 524 irreducible k-points): 4 s on 4 vCPUs (AMD EPYC).", "Together these used 37 vCPU-minutes."]}}